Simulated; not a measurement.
{"material": "Sb(0001) on N-ended TaN(11−21) (ε-TaN structure)", "family": "metal films on conducting carbides and nitrides", "design": {"metal": "Sb(0001)", "substrate": "epsilon-TaN(11-21):N"}, "interface": "Sb(0001) on N-ended TaN(11−21) (ε-TaN structure)", "metal_structure": "α-arsenic", "model": "A clean film on a clean face, at 0 K. It is strained to a common cell with at least six of its atoms to a layer, and never to a smaller one or a multiple of that, even where the two lattices match, so it usually meets the face at many different sites. The work of adhesion is the work to part them, or twice the metal's surface energy if that is less. The contact angle follows from it by the Young–Dupré equation.", "method": "r²SCAN+rVV10 with PAW at 450 eV, in the DFT code. The learned potential PET-MAD searched for the face's reconstruction and the film's placing, and DFT relaxed the lowest that it found, with the ceramic's lower half held and the film's outer layers rigid. There is no dipole correction. Each material's crystal and surface energy, and an insulator's band edges, were calculated once beforehand, and aren't among this design's timed runs.", "check_against_measurements": {"summary": "The work of adhesion was compared with published wetting, mostly read at second hand (Samsonov 1980, Xiao 1996, Nicholas 1998, Frage 2002, and others). Nearly all is of liquid drops, whose works were divided by 0.78, the median ratio of the liquids' measured tensions to the calculated surface energies. Only six pairs on these crystals were scored, too few for a verdict. Changes between Ag, Cu, Co and Ni on TiN were 0.89 J/m² off, against 1.68 for predicting none. The one change of substrate was 2.7 J/m² off, against a single doubtful angle for Co on ZrN, so the least change is supported only for a change of metal. On TiN and TiC, Ag, Cu, Co and Sn came out 0.5 to 1.2 J/m² too high. Pairs that reacted in the laboratory or were disputed were left out, though some are allowed here, such as Co on TiC. The angle was not scored, and the height is unchecked. Those six are all on the rock salt structure. Two that were found later, Cu on Mo₂C and Ag on Ti₂SnC, were missed by 0.1 and 0.2 J/m². The second was calculated to wet fully, so its value is just twice silver's surface energy. The other structures are unchecked, as are films of Sb, Bi and compounds.", "properties": {"work of adhesion": {"bar": "missed, with an error in a change of 1.30 J/m² where at most 0.45 was allowed, on 4 independent changes where 8 were needed", "least_change_taken_as_resolved": "1.5 J/m²"}}}, "warnings": ["This face's ending names its highest atoms, or an ionic crystal's highest cation, which needn't make up its whole outer plane.", "To fit the cell, the film is strained by over 7% in one direction, far more than a thick film would hold. The work to part is that strained film's, while the metal's surface energy, which sets the contact angle and caps the work of adhesion, is the unstrained one."], "work_of_adhesion_J_per_m2": 0.6, "work_to_part_J_per_m2": 0.77, "work_to_part_before_sides_relax_J_per_m2": 0.97, "work_to_part_by_PET_MAD_J_per_m2": 0.44, "given_back_as_sides_relax_J_per_m2": {"film": 0.06, "ceramic": 0.13}, "contact_angle_degrees": 0, "metal_surface_energy_J_per_m2": 0.3, "ceramic_surface_energy_mean_of_both_faces_J_per_m2": 3.29, "first_layer_above_highest_ceramic_atom_angstrom": 1.74, "first_layer_to_nearest_ceramic_atom": {"Sb–Ta": {"least_angstrom": 2.88, "mean_angstrom": 3.21, "film_atoms": 9, "film_atoms_near_the_least": 5, "near_means_within_angstrom": 0.35}, "Sb–N": {"least_angstrom": 2.11, "mean_angstrom": 3.01, "film_atoms": 9, "film_atoms_near_the_least": 1, "near_means_within_angstrom": 0.35}}, "in_the_top_angstrom_of_a_cell_of_the_bare_face": "2 N and 1 Ta", "area_angstrom2": 140.0, "film_principal_strains": [0.0483, -0.0852], "angle_as_laid_between_film_shortest_in_plane_bond_and_face_shortest_repeat_degrees": 0.0, "k_mesh": [2, 2, 1], "crystals": ["TaN is indexed in P-62m, with a = 5.189 Å, c = 2.904 Å, as DFT relaxed it. It started from the Crystallography Open Database's entry 2106407, which PET-MAD relaxed first.", "Sb is indexed in R-3m, with a = 4.328 Å, c = 11.344 Å, as DFT relaxed it. It started from the Crystallography Open Database's entry 9009655, which PET-MAD relaxed first."], "structure_relaxed_by_PET_MAD": {"cell_angstrom": [[1.691, 11.772, 0.0], [-11.893, 0.0, 0.0], [0.0, 0.0, 31.141]], "elements": ["Ta", "Ta", "Ta", "Ta", "N", "N", "N", "N", "N", "N", "N", "N", "N", "N", "N", "N", "Ta", "Ta", "Ta", "Ta", "Ta", "Ta", "Ta", "Ta", "Ta", "Ta", "Ta", "Ta", "N", "N", "N", "N", "N", "N", "N", "N", "N", "N", "N", "N", "Ta", "Ta", "Ta", "Ta", "Ta", "Ta", "Ta", "Ta", "Ta", "Ta", "Ta", "Ta", "N", "N", "N", "N", "N", "N", "N", "N", "N", "N", "N", "N", "Ta", "Ta", "Ta", "Ta", "Ta", "Ta", "Ta", "Ta", "Ta", "Ta", "Ta", "Ta", "N", "N", "N", "N", "N", "N", "N", "N", "N", "N", "N", "N", "Ta", "Ta", "Ta", "Ta", "Ta", "Ta", "Ta", "Ta", "Ta", "Ta", "Ta", "Ta", "N", "N", "N", "N", "N", "N", "N", "N", "N", "N", "N", "N", "Ta", "Ta", "Ta", "Ta", "Ta", "Ta", "Ta", "Ta", "Sb", "Sb", "Sb", "Sb", "Sb", "Sb", "Sb", "Sb", "Sb", "Sb", "Sb", "Sb", "Sb", "Sb", "Sb", "Sb", "Sb", "Sb", "Sb", "Sb", "Sb", "Sb", "Sb", "Sb", "Sb", "Sb", "Sb", "Sb", "Sb", "Sb", "Sb", "Sb", "Sb", "Sb", "Sb", "Sb", "Sb", "Sb", "Sb", "Sb", "Sb", "Sb", "Sb", "Sb", "Sb", "Sb", "Sb", "Sb", "Sb", "Sb", "Sb", "Sb", "Sb", "Sb"], "positions_angstrom": [[-0.103, 7.256, 13.72], [-0.842, 1.459, 13.656], [-5.946, 7.224, 13.719], [-6.812, 1.404, 13.704], [-3.032, 10.129, 13.57], [-3.854, 4.163, 13.539], [-9.053, 10.131, 13.63], [-9.841, 4.216, 13.503], [-6.545, 8.994, 13.919], [-7.274, 3.231, 13.969], [-0.45, 9.115, 13.982], [-0.57, 3.131, 14.629], [-0.572, 11.871, 13.266], [-1.404, 5.778, 13.329], [-6.496, 11.802, 13.328], [-7.38, 5.953, 13.285], [0.913, 10.197, 13.072], [0.085, 4.242, 13.132], [-5.025, 10.159, 13.134], [-5.839, 4.258, 13.057], [-3.41, 6.064, 13.055], [-4.283, 0.198, 13.06], [-9.419, 6.118, 13.091], [-10.249, 0.228, 13.125], [-1.959, 9.092, 12.269], [-2.886, 3.23, 12.111], [-7.96, 9.161, 12.278], [-8.747, 3.231, 12.226], [0.791, 5.965, 11.75], [-0.065, 0.069, 11.754], [-5.159, 5.928, 11.773], [-6.02, 0.019, 11.767], [-0.236, 9.795, 11.333], [-1.088, 3.916, 11.352], [-6.185, 9.778, 11.358], [-7.007, 3.917, 11.328], [-2.867, 7.447, 11.447], [-3.747, 1.549, 11.399], [-8.813, 7.486, 11.459], [-9.666, 1.582, 11.448], [1.02, 8.001, 11.13], [0.153, 2.115, 11.149], [-4.926, 7.981, 11.144], [-5.79, 2.084, 11.125], [-1.262, 6.03, 11.139], [-2.123, 0.156, 11.128], [-7.223, 6.049, 11.148], [-8.075, 0.137, 11.161], [-3.401, 10.776, 10.216], [-4.241, 4.89, 10.214], [-9.349, 10.79, 10.221], [-10.194, 4.904, 10.214], [-0.616, 7.573, 9.768], [-1.462, 1.687, 9.768], [-6.563, 7.573, 9.768], [-7.408, 1.687, 9.768], [-1.631, 11.439, 9.424], [-2.477, 5.553, 9.424], [-7.578, 11.439, 9.424], [-8.424, 5.553, 9.424], [-4.299, 9.128, 9.424], [-5.144, 3.241, 9.424], [-10.245, 9.128, 9.424], [-11.091, 3.241, 9.424], [-2.7, 7.691, 9.216], [-3.546, 1.805, 9.216], [-8.647, 7.691, 9.216], [-9.493, 1.805, 9.216], [-0.436, 9.653, 9.216], [-1.282, 3.767, 9.216], [-6.383, 9.653, 9.216], [-7.229, 3.767, 9.216], [0.267, 6.555, 8.24], [-0.578, 0.669, 8.24], [-5.679, 6.555, 8.24], [-6.525, 0.669, 8.24], [-2.008, 9.183, 7.776], [-2.854, 3.297, 7.776], [-7.955, 9.183, 7.776], [-8.8, 3.297, 7.776], [-3.892, 7.197, 7.514], [-4.737, 1.311, 7.514], [-9.838, 7.197, 7.514], [-10.684, 1.311, 7.514], [0.223, 10.76, 7.514], [-0.622, 4.874, 7.514], [-5.723, 10.76, 7.514], [-6.569, 4.874, 7.514], [-4.109, 9.338, 7.27], [-4.955, 3.452, 7.27], [-10.056, 9.338, 7.27], [-10.901, 3.452, 7.27], [-1.865, 11.279, 7.268], [-2.711, 5.393, 7.268], [-7.812, 11.279, 7.268], [-8.658, 5.393, 7.268], [-1.084, 8.114, 6.273], [-1.929, 2.227, 6.273], [-7.03, 8.114, 6.273], [-7.876, 2.227, 6.273], [-3.497, 10.895, 5.946], [-4.342, 5.009, 5.946], [-9.443, 10.895, 5.946], [-10.289, 5.009, 5.946], [0.676, 8.833, 5.5], [-0.17, 2.947, 5.5], [-5.271, 8.833, 5.5], [-6.117, 2.947, 5.5], [-2.049, 6.472, 5.503], [-2.894, 0.586, 5.503], [-7.995, 6.472, 5.503], [-8.841, 0.586, 5.503], [-4.165, 7.023, 5.502], [-5.01, 1.137, 5.502], [-10.111, 7.023, 5.502], [-10.957, 1.137, 5.502], [0.432, 11.007, 5.502], [-0.413, 5.121, 5.502], [-5.514, 11.007, 5.502], [-6.36, 5.121, 5.502], [-13.045, 7.256, 16.475], [-12.582, 11.215, 16.369], [-16.77, 10.07, 16.322], [-21.014, 8.526, 16.175], [-12.012, 15.245, 16.322], [-16.071, 13.711, 16.356], [-20.467, 12.618, 16.104], [-15.686, 17.912, 16.334], [-19.755, 16.651, 16.332], [-15.714, 7.856, 17.873], [-15.046, 11.651, 18.003], [-19.366, 10.428, 17.64], [-11.446, 9.094, 17.933], [-14.754, 15.717, 17.899], [-18.746, 14.3, 17.684], [-10.975, 13.032, 17.874], [-18.212, 18.354, 17.993], [-10.301, 16.875, 18.005], [-10.203, 6.905, 20.35], [-9.639, 10.829, 20.35], [-13.792, 9.521, 20.35], [-17.944, 8.213, 20.35], [-9.076, 14.753, 20.35], [-13.228, 13.445, 20.35], [-17.38, 12.137, 20.35], [-12.664, 17.369, 20.35], [-16.816, 16.061, 20.35], [-12.783, 7.341, 21.86], [-12.22, 11.265, 21.86], [-16.372, 9.957, 21.86], [-20.524, 8.649, 21.86], [-11.656, 15.189, 21.86], [-15.808, 13.881, 21.86], [-19.96, 12.573, 21.86], [-15.244, 17.805, 21.86], [-19.397, 16.497, 21.86], [-15.364, 7.777, 24.131], [-14.8, 11.701, 24.131], [-18.952, 10.393, 24.131], [-11.211, 9.085, 24.131], [-14.236, 15.625, 24.131], [-18.388, 14.317, 24.131], [-10.648, 13.009, 24.131], [-17.825, 18.241, 24.131], [-10.084, 16.933, 24.131], [-10.203, 6.905, 25.641], [-9.639, 10.829, 25.641], [-13.792, 9.521, 25.641], [-17.944, 8.213, 25.641], [-9.076, 14.753, 25.641], [-13.228, 13.445, 25.641], [-17.38, 12.137, 25.641], [-12.664, 17.369, 25.641], [-16.816, 16.061, 25.641]]}, "structure_relaxed_by_DFT": {"cell_angstrom": [[1.691, 11.772, 0.0], [-11.893, 0.0, 0.0], [0.0, 0.0, 31.141]], "elements": ["Ta", "Ta", "Ta", "Ta", "N", "N", "N", "N", "N", "N", "N", "N", "N", "N", "N", "N", "Ta", "Ta", "Ta", "Ta", "Ta", "Ta", "Ta", "Ta", "Ta", "Ta", "Ta", "Ta", "N", "N", "N", "N", "N", "N", "N", "N", "N", "N", "N", "N", "Ta", "Ta", "Ta", "Ta", "Ta", "Ta", "Ta", "Ta", "Ta", "Ta", "Ta", "Ta", "N", "N", "N", "N", "N", "N", "N", "N", "N", "N", "N", "N", "Ta", "Ta", "Ta", "Ta", "Ta", "Ta", "Ta", "Ta", "Ta", "Ta", "Ta", "Ta", "N", "N", "N", "N", "N", "N", "N", "N", "N", "N", "N", "N", "Ta", "Ta", "Ta", "Ta", "Ta", "Ta", "Ta", "Ta", "Ta", "Ta", "Ta", "Ta", "N", "N", "N", "N", "N", "N", "N", "N", "N", "N", "N", "N", "Ta", "Ta", "Ta", "Ta", "Ta", "Ta", "Ta", "Ta", "Sb", "Sb", "Sb", "Sb", "Sb", "Sb", "Sb", "Sb", "Sb", "Sb", "Sb", "Sb", "Sb", "Sb", "Sb", "Sb", "Sb", "Sb", "Sb", "Sb", "Sb", "Sb", "Sb", "Sb", "Sb", "Sb", "Sb", "Sb", "Sb", "Sb", "Sb", "Sb", "Sb", "Sb", "Sb", "Sb", "Sb", "Sb", "Sb", "Sb", "Sb", "Sb", "Sb", "Sb", "Sb", "Sb", "Sb", "Sb", "Sb", "Sb", "Sb", "Sb", "Sb", "Sb"], "positions_angstrom": [[-0.204, 7.249, 13.739], [-0.959, 1.389, 13.639], [-6.006, 7.258, 13.7], [-6.876, 1.414, 13.709], [-3.014, 10.176, 13.605], [-3.857, 4.226, 13.543], [-8.987, 10.142, 13.592], [-9.797, 4.212, 13.528], [-6.464, 9.067, 13.96], [-7.237, 3.286, 14.004], [-0.462, 9.149, 13.994], [-0.764, 3.163, 14.487], [-0.573, 11.712, 13.171], [-1.396, 5.716, 13.249], [-6.501, 11.769, 13.281], [-7.369, 5.898, 13.273], [0.917, 10.13, 13.044], [0.136, 4.216, 13.072], [-4.994, 10.17, 13.113], [-5.857, 4.265, 13.05], [-3.423, 6.129, 13.045], [-4.286, 0.25, 13.081], [-9.457, 6.118, 13.148], [-10.293, 0.233, 13.147], [-1.976, 9.101, 12.29], [-2.885, 3.249, 12.141], [-7.936, 9.146, 12.215], [-8.743, 3.229, 12.191], [0.826, 5.943, 11.765], [-0.046, 0.09, 11.786], [-5.134, 5.96, 11.765], [-5.988, 0.061, 11.781], [-0.249, 9.769, 11.31], [-1.1, 3.902, 11.321], [-6.178, 9.794, 11.331], [-7.005, 3.924, 11.313], [-2.86, 7.456, 11.4], [-3.724, 1.57, 11.37], [-8.813, 7.477, 11.431], [-9.661, 1.579, 11.406], [1.025, 7.976, 11.131], [0.17, 2.109, 11.137], [-4.925, 7.99, 11.133], [-5.782, 2.09, 11.129], [-1.246, 6.029, 11.137], [-2.106, 0.138, 11.112], [-7.212, 6.055, 11.151], [-8.063, 0.149, 11.161], [-3.411, 10.785, 10.224], [-4.255, 4.9, 10.208], [-9.358, 10.794, 10.215], [-10.192, 4.895, 10.208], [-0.616, 7.573, 9.768], [-1.462, 1.687, 9.768], [-6.563, 7.573, 9.768], [-7.408, 1.687, 9.768], [-1.631, 11.439, 9.424], [-2.477, 5.553, 9.424], [-7.578, 11.439, 9.424], [-8.424, 5.553, 9.424], [-4.299, 9.128, 9.424], [-5.144, 3.241, 9.424], [-10.245, 9.128, 9.424], [-11.091, 3.241, 9.424], [-2.7, 7.691, 9.216], [-3.546, 1.805, 9.216], [-8.647, 7.691, 9.216], [-9.493, 1.805, 9.216], [-0.436, 9.653, 9.216], [-1.282, 3.767, 9.216], [-6.383, 9.653, 9.216], [-7.229, 3.767, 9.216], [0.267, 6.555, 8.24], [-0.578, 0.669, 8.24], [-5.679, 6.555, 8.24], [-6.525, 0.669, 8.24], [-2.008, 9.183, 7.776], [-2.854, 3.297, 7.776], [-7.955, 9.183, 7.776], [-8.8, 3.297, 7.776], [-3.892, 7.197, 7.514], [-4.737, 1.311, 7.514], [-9.838, 7.197, 7.514], [-10.684, 1.311, 7.514], [0.223, 10.76, 7.514], [-0.622, 4.874, 7.514], [-5.723, 10.76, 7.514], [-6.569, 4.874, 7.514], [-4.109, 9.338, 7.27], [-4.955, 3.452, 7.27], [-10.056, 9.338, 7.27], [-10.901, 3.452, 7.27], [-1.865, 11.279, 7.268], [-2.711, 5.393, 7.268], [-7.812, 11.279, 7.268], [-8.658, 5.393, 7.268], [-1.084, 8.114, 6.273], [-1.929, 2.227, 6.273], [-7.03, 8.114, 6.273], [-7.876, 2.227, 6.273], [-3.497, 10.895, 5.946], [-4.342, 5.009, 5.946], [-9.443, 10.895, 5.946], [-10.289, 5.009, 5.946], [0.676, 8.833, 5.5], [-0.17, 2.947, 5.5], [-5.271, 8.833, 5.5], [-6.117, 2.947, 5.5], [-2.049, 6.472, 5.503], [-2.894, 0.586, 5.503], [-7.995, 6.472, 5.503], [-8.841, 0.586, 5.503], [-4.165, 7.023, 5.502], [-5.01, 1.137, 5.502], [-10.111, 7.023, 5.502], [-10.957, 1.137, 5.502], [0.432, 11.007, 5.502], [-0.413, 5.121, 5.502], [-5.514, 11.007, 5.502], [-6.36, 5.121, 5.502], [-13.232, 7.331, 16.41], [-12.74, 11.378, 16.158], [-16.846, 10.25, 16.225], [-21.0, 8.57, 16.077], [-12.137, 15.369, 16.191], [-16.215, 13.779, 16.418], [-20.52, 12.724, 15.998], [-15.875, 17.93, 16.338], [-19.82, 16.777, 16.262], [-15.893, 7.975, 17.726], [-15.106, 11.715, 17.975], [-19.443, 10.538, 17.537], [-11.545, 9.219, 17.692], [-14.829, 15.787, 17.85], [-18.86, 14.414, 17.636], [-11.085, 13.139, 17.691], [-18.307, 18.445, 17.99], [-10.418, 16.97, 17.883], [-10.224, 6.959, 20.236], [-9.66, 10.883, 20.236], [-13.812, 9.575, 20.236], [-17.964, 8.267, 20.236], [-9.096, 14.807, 20.236], [-13.248, 13.499, 20.236], [-17.4, 12.191, 20.236], [-12.684, 17.423, 20.236], [-16.837, 16.115, 20.236], [-12.804, 7.395, 21.746], [-12.24, 11.319, 21.746], [-16.392, 10.011, 21.746], [-20.544, 8.703, 21.746], [-11.676, 15.243, 21.746], [-15.828, 13.935, 21.746], [-19.981, 12.627, 21.746], [-15.265, 17.859, 21.746], [-19.417, 16.551, 21.746], [-15.384, 7.831, 24.017], [-14.82, 11.755, 24.017], [-18.972, 10.447, 24.017], [-11.232, 9.139, 24.017], [-14.256, 15.679, 24.017], [-18.409, 14.371, 24.017], [-10.668, 13.063, 24.017], [-17.845, 18.295, 24.017], [-10.104, 16.987, 24.017], [-10.224, 6.959, 25.528], [-9.66, 10.883, 25.528], [-13.812, 9.575, 25.528], [-17.964, 8.267, 25.528], [-9.096, 14.807, 25.528], [-13.248, 13.499, 25.528], [-17.4, 12.191, 25.528], [-12.684, 17.423, 25.528], [-16.837, 16.115, 25.528]]}, "work_of_adhesion_is_capped": "The calculated work to part is larger than the metal's own work of cohesion, so the work of adhesion is the latter. The work to part is the interface's, and a margin of under about 0.1 J/m² doesn't settle which would break first.", "run_times": ["search of a film's placings with PET-MAD (174 atoms): 245 s on 16 vCPUs (AMD EPYC).", "r²SCAN+rVV10 relaxation of a slab, 5 runs (54 to 174 atoms): 32 to 561 s each on 16 vCPUs (AMD EPYC, Intel Xeon)."]}